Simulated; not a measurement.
{"formula": "CsRuS2", "space_group": "C2/m", "property": "orbital make-up of the electronic states", "method": {"name": "r²SCAN+rVV10, with Löwdin's projections of the states", "program": "our DFT code", "known_error": "In our tests on 61 crystals, our DFT code and VASP agreed within 0.05 eV on a centre and 1 point on a share nine times in ten, but another choice of orbitals often changes a share by 10 to 60% of itself, and typically moves a centre by 0.1 eV, or by 0.3 for an early metal's d and 0.7 for a metal's p."}, "notes": ["Our DFT code projects the states on free atoms' orbitals, made orthogonal by Löwdin's method, and our own script averages over energy, so counts and shares are approximate.", "A shell's centre is the mean energy of the middle 80% of its filled states, over all its element's atoms, and its marks are the means around their 10% and 90% points. Its count includes its share of the bonds, so a formally empty shell has one too.", "Energies are from the valence-band top, and states are counted down to −12 eV, or −17 for Cs 5p and S 3p. A shell may have gaps between its marks, so its centre is a mean and needn't be a level. Weight in a distant band can pull a mark far out, and the centre too.", "The shares of the highest filled and the lowest empty state are means over any states that are degenerate with them. Those within 0.3 eV can differ, since a flatter band nearby can outweigh that state.", "The rest of the states lies in shells that aren't named, such as most elements' outer s, or in no orbital, as between the atoms. Most metals' empty p shells aren't projected on, so their neighbours' counts and shares take in part of that weight.", "The empty d shell of Cs isn't projected on, so the other atoms' shares take in part of that weight.", "These states are calculated without spin–orbit coupling, which would split Cs 5p.", "The remaining notes are on the crystal's structure and ground state.", "r²SCAN+rVV10 can choose the wrong magnetic order, or give one to a crystal that really has none."], "caution": "The crystal's structure or ground state is in some doubt; see the notes after the results.", "values": {"filled_shells": {"Cs 5p": {"electrons_per_atom": 6.0, "centre_eV": -8.86, "lower_mark_eV": -9.3, "upper_mark_eV": -8.3}, "Ru 4d": {"electrons_per_atom": 6.9, "centre_eV": -3.25, "lower_mark_eV": -5.4, "upper_mark_eV": -0.3}, "S 3p": {"electrons_per_atom": 4.6, "centre_eV": -3.71, "lower_mark_eV": -5.4, "upper_mark_eV": -0.8}}, "shares_within_0.3_eV_of_the_valence_band_top_percent": {"Ru 4d": 51, "S 3p": 44, "the rest": 5}, "shares_within_0.3_eV_of_the_conduction_band_bottom_percent": {"Ru 4d": 55, "S 3p": 39, "the rest": 6}, "shares_of_the_highest_filled_state_percent": {"S 3p": 61, "Ru 4d": 36, "the rest": 4}, "shares_of_the_lowest_empty_state_percent": {"Ru 4d": 59, "S 3p": 36, "the rest": 4}}, "structure": {"cell": {"a": 12.749, "b": 5.409, "c": 7.022, "beta": 115.51}, "sites": [["Cs", "4i", 0.1702, 0, 0.6352], ["Ru", "4g", 0, 0.2501, 0], ["S", "4i", 0.1568, 0, 0.1122], ["S", "4i", 0.4907, 0, 0.7367]], "relaxed_in": "r²SCAN+rVV10", "starting_structure": "a calculated one, made by putting other elements into a structure from the Materials Project or the Crystallography Open Database and relaxing it with the learned potential PET-OMat"}, "ground_state": {"method": "r²SCAN+rVV10", "program": "our DFT code", "energy_above_hull_meV_per_atom": 66, "magnetic_order": "antiferromagnetic"}, "notes_on_the_results": {"notes": ["The highest energy at which Cs 5p holds most of the states is −8.53 eV, and the next band begins 2.15 eV above that.", "The remaining notes are on the crystal's structure and ground state.", "The crystal's relaxation began in space group C2/c with 8 atoms in the primitive cell, and didn't keep that symmetry.", "Calculated moments can open a gap as narrow as this crystal's in one that is really a metal, as r²SCAN's do in TaSe₂, though a real gap may also be wider.", "The ground state leaves out spin–orbit coupling, which is strong on Ru, and can change or remove the moments, and with them the order and any gap."]}, "run_times": {"this_property": ["Our DFT code, r²SCAN+rVV10 single point with density of states (16 atoms, 90 k-points, 540-point k-mesh for the density of states, spin-polarised): 7.4 min on 16 vCPUs (Intel Xeon)."]}}